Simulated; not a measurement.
{"formula": "Ba2Fe(BO3)2", "space_group": "P-1", "property": "phonon spectrum", "method": {"name": "harmonic phonons by finite displacements in r²SCAN+U", "program": "The DFT code for the forces and phonopy 4.13 for the interpolation, with our own scripts for the force constants and sums", "known_error": "In our tests of r²SCAN on magnetic insulators, mostly with a U, the highest optical frequency at Γ, without any longitudinal shift, was typically 1% from the measured one and at worst 35% (17 crystals), and the entropy, which lacks the spins' part, up to 22% too low (4)."}, "notes": ["The force constants are from frozen waves at 8 distinct wavevectors, on a superlattice that is at least 10 Å across.", "The LO–TO splitting is from Born charges and ε∞ found by perturbation theory with PBEsol+U, on the crystal as relaxed in PBEsol+U, with a U of 3.5 eV on Fe, so the longitudinal modes and the highest frequency are less sure than the rest.", "The optical frequencies at Γ are without the shift of the longitudinal modes.", "The sums over the modes are given whether or not the crystal survives to each temperature, and leave out anharmonicity, thermal expansion and the spins' part.", "An instability between the calculated wavevectors could be missed, as could a weak one to a uniform strain.", "The Debye temperature is that of a Debye spectrum with the same mean frequency, and can lie far from the usual one, which rests on the sound waves.", "The dispersion's lines are in the reciprocal axes of the conventional cell, and run from Γ up to the wave that doubles the primitive cell. A point with * is interpolated, which is least sure for the lowest branches, and can make a real mode imaginary. At ζ = 0 the longitudinal modes have their shift for that direction.", "Wavevectors q are in the reciprocal axes of the conventional cell.", "The remaining notes are on the crystal's structure and ground state.", "In our tests on oxides, the gap in r²SCAN with a U missed measured ones by 0.5 eV on average, and was about as often too wide as too narrow.", "r²SCAN+U can choose the wrong magnetic order, or give one to a crystal that really has none."], "caution": "The crystal's structure or ground state is in some doubt; see the notes after the results.", "values": {"has_imaginary_modes": false, "highest_frequency_cm-1": 1334, "optical_frequencies_at_gamma_cm-1": [72, 83, 104, 124, 151, 156, 160, 174, 189, 215, 217, 226, 227, 240, 247, 259, 317, 332, 565, 567, 577, 588, 738, 776, 916, 927, 1158, 1186, 1220, 1234], "highest_longitudinal_frequency_at_gamma_cm-1": 1333, "frequencies_at_zone_boundary_cm-1": {"q = (0, 0, 1/2)": [44, 52, 55, 69, 94, 105, 141, 158, 169, 174, 176, 178, 215, 224, 226, 238, 240, 266, 288, 318, 353, 560, 570, 582, 584, 756, 778, 921, 925, 1168, 1173, 1222, 1234], "q = (1/2, 0, 0)": [53, 66, 82, 104, 108, 122, 130, 147, 155, 183, 190, 205, 211, 221, 228, 252, 257, 285, 285, 340, 359, 579, 584, 591, 591, 738, 775, 906, 915, 1175, 1182, 1223, 1324], "q = (1/2, 1/2, 0)": [57, 73, 83, 107, 108, 119, 136, 147, 155, 182, 189, 213, 223, 225, 234, 251, 258, 283, 286, 344, 364, 568, 569, 606, 608, 739, 775, 901, 914, 1176, 1215, 1222, 1294], "q = (0, 1/2, 1/2)": [58, 62, 82, 103, 116, 123, 148, 157, 164, 166, 184, 207, 214, 249, 252, 259, 267, 269, 284, 326, 346, 567, 573, 602, 611, 747, 771, 908, 917, 1169, 1170, 1232, 1315], "q = (1/2, 1/2, 1/2)": [64, 70, 85, 94, 115, 146, 146, 153, 163, 194, 204, 209, 214, 223, 231, 256, 262, 280, 284, 341, 366, 563, 574, 603, 609, 749, 771, 906, 908, 1204, 1205, 1233, 1247], "q = (1/2, 0, 1/2)": [65, 66, 81, 94, 114, 146, 146, 147, 155, 190, 199, 209, 210, 220, 233, 260, 261, 271, 286, 339, 356, 573, 588, 589, 591, 749, 771, 908, 912, 1171, 1195, 1246, 1271], "q = (0, 1/2, 0)": [70, 75, 82, 104, 108, 128, 139, 156, 158, 165, 191, 195, 211, 218, 220, 263, 263, 277, 289, 342, 346, 561, 578, 604, 606, 741, 776, 911, 914, 1158, 1182, 1271, 1279]}, "dispersion_cm-1": {"(ζ, 0, 0)": {"ζ = 0": [0, 0, 0, 72, 83, 103, 124, 152, 160, 161, 174, 198, 215, 218, 227, 240, 241, 259, 294, 317, 380, 565, 570, 577, 589, 739, 776, 916, 927, 1158, 1200, 1220, 1324], "ζ = 1/4*": [30, 51, 81, 93, 99, 108, 126, 146, 161, 171, 177, 191, 212, 224, 231, 243, 252, 273, 292, 326, 369, 575, 579, 582, 588, 739, 775, 911, 921, 1165, 1192, 1222, 1324], "ζ = 1/2": [53, 66, 82, 104, 108, 122, 130, 147, 155, 183, 190, 205, 211, 221, 228, 252, 257, 285, 285, 340, 359, 579, 584, 591, 591, 738, 775, 906, 915, 1175, 1182, 1223, 1324]}, "(0, ζ, 0)": {"ζ = 0": [0, 0, 0, 72, 83, 103, 126, 151, 156, 160, 174, 210, 215, 225, 227, 240, 247, 257, 315, 317, 340, 565, 568, 577, 592, 741, 776, 916, 927, 1158, 1191, 1220, 1323], "ζ = 1/4*": [43, 52, 81, 95, 96, 108, 137, 148, 156, 159, 177, 204, 212, 228, 231, 252, 259, 267, 295, 330, 340, 562, 574, 592, 600, 740, 776, 913, 921, 1158, 1186, 1236, 1310], "ζ = 1/2": [70, 75, 82, 104, 108, 128, 139, 156, 158, 165, 191, 195, 211, 218, 220, 263, 263, 277, 289, 342, 346, 561, 578, 604, 606, 741, 776, 911, 914, 1158, 1182, 1271, 1279]}, "(0, 0, ζ)": {"ζ = 0": [0, 0, 0, 72, 83, 103, 150, 156, 160, 170, 174, 195, 215, 226, 227, 229, 240, 250, 303, 317, 355, 565, 567, 577, 589, 760, 776, 917, 927, 1158, 1186, 1220, 1237], "ζ = 1/4*": [28, 30, 51, 78, 81, 100, 149, 157, 165, 169, 177, 186, 217, 219, 226, 235, 242, 255, 297, 318, 354, 562, 569, 578, 587, 758, 777, 919, 926, 1161, 1181, 1221, 1236], "ζ = 1/2": [44, 52, 55, 69, 94, 105, 141, 158, 169, 174, 176, 178, 215, 224, 226, 238, 240, 266, 288, 318, 353, 560, 570, 582, 584, 756, 778, 921, 925, 1168, 1173, 1222, 1234]}}, "density_of_states": {"bin_width_cm-1": 100, "percent_of_modes": [12, 23, 23, 6, 0, 10, 2, 6, 0, 6, 0, 5, 7, 1]}, "mean_frequency_cm-1": 440, "mean_frequency_by_element_cm-1": {"Ba": 107, "Fe": 189, "B": 881, "O": 447}, "debye_temperature_of_the_mean_frequency_K": 845, "widest_gap_cm-1": 231, "branch_groups": [{"branches": 21, "range_cm-1": [0, 405], "kinetic_energy_percent": {"O": 52, "Ba": 29, "Fe": 14}}, {"branches": 4, "range_cm-1": [560, 611], "kinetic_energy_percent": {"O": 91}}, {"branches": 1, "range_cm-1": [738, 760], "kinetic_energy_percent": {"B": 81, "O": 19}}, {"branches": 1, "range_cm-1": [770, 778], "kinetic_energy_percent": {"B": 80, "O": 20}}, {"branches": 2, "range_cm-1": [901, 927], "kinetic_energy_percent": {"O": 99}}, {"branches": 4, "range_cm-1": [1158, 1334], "kinetic_energy_percent": {"B": 74, "O": 26}}], "zero_point_energy_meV_per_atom": 81.9, "vibrational_free_energy_meV_per_atom": {"50 K": 82, "100 K": 79, "200 K": 68, "298 K": 50, "600 K": -39, "1000 K": -209}, "vibrational_entropy_J_per_K_mol_atoms": {"50 K": 1.9, "100 K": 6.4, "200 K": 14.6, "298 K": 21.0, "600 K": 34.8, "1000 K": 46.5}, "isochoric_heat_capacity_J_per_K_mol_atoms": {"50 K": 3.9, "100 K": 9.1, "200 K": 14.5, "298 K": 17.5, "600 K": 21.9, "1000 K": 23.6}, "isochoric_specific_heat_at_298_K_J_per_g_K": 0.429, "mean_on_site_force_constant_N_per_m": {"Ba": 117, "Fe": 141, "B": 586, "O": 278}, "rms_displacement_along_one_axis_at_298_K_Å": {"Ba": 0.092, "Fe": 0.089, "B": 0.084, "O": 0.103}, "rms_displacement_along_one_axis_at_0_K_Å": {"Ba": 0.037, "Fe": 0.044, "B": 0.053, "O": 0.061}, "rms_displacement_by_axis_at_298_K_Å": {"Ba": {"a": 0.083, "b": 0.08, "c": 0.109}, "Fe": {"a": 0.075, "b": 0.091, "c": 0.089}, "B": {"a": 0.078, "b": 0.081, "c": 0.091}, "O": {"a": 0.085, "b": 0.088, "c": 0.125}}}, "structure": {"cell": {"a": 5.308, "b": 5.427, "c": 6.29, "alpha": 113.44, "beta": 91.01, "gamma": 118.65}, "sites": [["Ba", "2i", 0.2146, 0.4286, 0.6799], ["Fe", "1a", 0, 0, 0], ["B", "2i", 0.4258, 0.8576, 0.2317], ["O", "2i", 0.2703, 0.9798, 0.7401], ["O", "2i", 0.2711, 0.5467, 0.189], ["O", "2i", 0.2757, 0.0129, 0.2421]], "relaxed_in": "r²SCAN+U (U = 2.5 eV on Fe)", "starting_structure": "a calculated one from the Alexandria database"}, "ground_state": {"method": "r²SCAN+U", "program": "dft", "energy_above_hull_meV_per_atom": 0, "magnetic_order": "antiferromagnetic"}, "notes_on_the_results": {"notes": ["The zone's boundary is listed only where a wave doubles the cell. The softest mode there has 55% of its kinetic energy on Ba, 24% on O and 16% on Fe. O moves furthest.", "The forces are those of its calculated antiferromagnetic order at 0 K.", "The remaining notes are on the crystal's structure and ground state.", "The lowest calculated mixture of competing phases rests on the fitted energy of Fe, with which that metal's compounds are usually off by 0.1 eV for each of its atoms, and seldom by over 0.3. Alloys and other metal-rich compounds of Fe are left out in r²SCAN+U, and one of them might lower the mixture."]}, "run_times": {"this_property": ["r²SCAN+U single point, 163 runs (spin-polarised): from 22 s (22 atoms, 96 k-points) to 77 s (44 atoms, 48 k-points) on 16 vCPUs (AMD EPYC), summing to 2.1 h.", "PBEsol+U single point, 4 runs (22 atoms, spin-polarised): from 7 s (18 k-points, light settings) to 22 s (36 k-points) on 4 vCPUs (AMD EPYC), summing to 53 s.", "PBEsol+U single point (22 atoms, 144 k-points, spin-polarised): 21 s on 16 vCPUs (AMD EPYC).", "PBEsol+U search for the lowest filling of the orbitals, 2 runs (22 atoms, 12 k-points, spin-polarised, light settings): 11 to 53 s each on 4 vCPUs (AMD EPYC).", "PBEsol+U relaxation (22 atoms, 36 k-points, spin-polarised, 9 steps): 20 s on 16 vCPUs (AMD EPYC).", "PBEsol+U single point with band energies, 2 runs (22 atoms, 144 k-points, spin-polarised): 21 s (bands at 148 k-points) and 23 s (bands at 66 k-points) on 16 vCPUs (AMD EPYC).", "PBEsol+U DFPT permittivity and Born charges with their ground state (22 atoms, 36 k-points, further k-points of its own for the field's response, spin-polarised): 68 s on 16 vCPUs (AMD EPYC).", "phonopy, phonon spectrum and thermal properties from given force constants (11 atoms): 8 s on 4 vCPUs (AMD EPYC).", "phonopy, phonon density of states from given force constants (11 atoms): 4 s on 4 vCPUs (AMD EPYC).", "phonopy, phonon dispersion from given force constants (11 atoms): 2 s on 4 vCPUs (AMD EPYC).", "Together these used 34 vCPU-hours."]}}